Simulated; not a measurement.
{"formula": "ScSbTe3", "space_group": "Pnma", "property": "point defect", "of": {"defect": "interstitial H"}, "method": {"name": "HSE06 supercell at one k-point, with the atoms held where r²SCAN+rVV10 left them after a search in PBEsol, and corrected for its size", "program": "VASP 6.6.1, with our DFT code for the band gap and the permittivities, and pydefect 0.10.1 for the correction", "known_error": "Hydrogen's levels were 0.09 eV from measured ones on average in eight semiconductors."}, "notes": ["Charges from +1 to −1 were calculated, in a supercell of 60 atoms whose images lie 10.5 Å apart. There, at one mean-value k-point, away from Γ, VASP relaxed eleven defect structures with PBEsol, and then, with r²SCAN+rVV10, the best at each charge that the defect held. A relaxation stops, often at its first step in the second functional, once it is predicted to gain under 4 meV more in the first or 8 meV in the second, and that gain is counted. One that runs out of steps may have up to 50 meV left. The size correction (after Kumagai and Oba) uses a static permittivity of 19 to 35 by axis.", "Only its likeliest places were calculated, so a lower one may have been missed. Only the nearest neighbours are listed, so longer bonds may be left out.", "The remaining notes are on the crystal's structure and ground state.", "Without spin–orbit coupling, a narrow gap in r²SCAN+rVV10 of a compound of Sb, Te, Hg or Tl can be too wide as well as too narrow.", "With spin–orbit coupling a gap in r²SCAN+rVV10 is usually too narrow, so it needn't be nearer the real one than the gap without."], "caution": "The crystal's structure or ground state is in some doubt; see the notes after the results.", "values": {"host_band_gap_eV": 1.15, "stable_charges": [1, -1], "transition_levels": [{"charges": "+1/-1", "above_valence_band_eV": 0.64, "below_conduction_band_eV": 0.51}]}, "structure": {"cell": {"a": 10.54, "b": 4.187, "c": 14.708}, "sites": [["Sc", "4c", 0.1518, 0.25, 0.0357], ["Sb", "4c", 0.047, 0.25, 0.6447], ["Te", "4c", 0.1666, 0.25, 0.4688], ["Te", "4c", 0.2885, 0.25, 0.2102], ["Te", "4c", 0.4944, 0.25, 0.6212]], "relaxed_in": "r²SCAN+rVV10", "starting_structure": "a calculated one from the Alexandria database"}, "ground_state": {"method": "r²SCAN+rVV10", "program": "our DFT code", "energy_above_hull_meV_per_atom": 21, "magnetic_order": "none"}, "notes_on_the_results": {"notes": ["VASP then ran HSE06 on three of the defect's structures and on the perfect cell, with the atoms held. Those are the states that were stable in r²SCAN or might become so, and the hybrid hasn't tested any other charge. The valence-band top is the perfect cell's highest level, moved by r²SCAN's step from its k-point to the true top, and the gap of 1.2 eV is HSE06's by our DFT code. These values leave out spin–orbit coupling, which narrows the ground state's gap by 0.16 eV.", "As the Fermi level rises through the gap, the defect's charge goes from +1 to −1. (+1/−1) lies 0.64 eV above the valence-band top and 0.51 eV below the conduction-band bottom. It takes more than one electron at once (negative U), and there the charge 0 lies 0.26 eV higher.", "Counting from the valence-band top, the study from r²SCAN+rVV10's energies, in the same gap, has (+1/−1) at 0.56 eV.", "At a charge of +1, it has 1 Te at 1.73 Å, and one Sb atom has moved 0.8 Å away from it. At a charge of −1, it has 1 Sb at 1.79 Å.", "The remaining notes are on the crystal's structure and ground state.", "The ground state's band edges weren't searched for again with spin–orbit coupling, so its gap with that may be too wide."]}, "run_times": {"this_property": ["Our DFT code, r²SCAN single point, 2 runs (20 atoms): 11 s (16 k-points) and 35 s (60 k-points) on 4 vCPUs.", "Our DFT code, r²SCAN single point with band energies, 2 runs (20 atoms, 48 k-points): 9 s (bands at 12 k-points) and 27 s (bands at 75 k-points) on 16 vCPUs (AMD EPYC).", "Our DFT code, r²SCAN single point with band energies (20 atoms, 32 k-points, bands at 4 k-points): 28 s on 4 vCPUs (Intel Xeon 6975P-C).", "Our DFT code, HSE06 single point with band energies (20 atoms, 24 k-points, bands at 5 k-points): 6.2 min on 32 vCPUs (AMD EPYC).", "Our DFT code, r²SCAN DFPT Γ-point phonons, permittivity and Born charges with their ground state (20 atoms, 48 k-points, 180-point k-mesh for the density and further k-points of its own for the field's response): 19 s on one H100 GPU.", "Our DFT code, r²SCAN DFPT Γ-point phonons with their ground state (20 atoms, 144 k-points): 6.0 min on 16 vCPUs (AMD EPYC).", "pydefect, finite-size charge corrections, 13 runs: 2 to 4 s each on 4 vCPUs, summing to 35 s.", "Its runs, timed or not, include those on the perfect crystal, and the semilocal search for the defect's structures."]}}